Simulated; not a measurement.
{"what": "The passage of one Pd atom through monolayer 1H-MoSe₂ with one Mo vacancy.", "series": ["Metals through monolayer 1H-MoSe₂ with one Mo vacancy (the metal changes)", "Pd through openings in monolayer 1H-MoSe₂ (the opening changes)", "Pd through sheets with one metal vacancy (the sheet changes)"], "method": "Plane-wave PAW DFT in our DFT code, with a smooth cutoff about 450 eV, Gaussian smearing of 0.01 eV, a dipole correction and a search for lower electronic states at each minimum and top. Structures, and every value that names no other method, are from r²SCAN+rVV10 on Γ alone, at its own lattice constant. The values of HSE06+rVV10, rev-vdW-DF2, RPBE are single points at those structures, and not their own minima or saddles. HSE06's rVV10 has our DFT code's own fitted damping. RPBE has no dispersion. Each value under energies includes the change that r²SCAN+rVV10 gave on a Γ-centred 3×3 k-mesh. The periodic cell is neutral, with one guest, and the sheet free-standing, with no substrate, metal film or field. Energies are static, with no zero-point or thermal terms, and with collinear spin and no spin–orbit coupling.", "search": "The learned potential PET-MAD-S 1.6 proposed the structures: it dropped the atom on up to ten spots of each face (or of one, where they're alike) and put it at 16 random places in the sheet, all within 2.5 Å of the defect's middle, and relaxed 3 ways through, of which 1 had its minima relaxed in DFT. The minima and tops given here were then relaxed in r²SCAN+rVV10, with every atom free and the cell fixed, the tops by a climbing elastic band. The atom was also dropped into the widest channel in r²SCAN+rVV10 itself. The path is the lowest over all those hops, which may be joined through copies by symmetry. Hops that looked far lower than the highest weren't climbed. No path was tried on which the atom stays behind in place of one of the sheet's, so a lower route may exist.", "lab_check": "The barriers are unchecked, as we found no measured one for a metal's passage through a known opening. Against related measurements, mostly on supported sheets or bulk crystals, r²SCAN+rVV10 missed two of our marks. Taking a top under the free atom's energy plus 0.3 eV as passable, it gave 4 of 5 reported outcomes (3 of them inferred with DFT's help), but not the only one that was blocked, Au at bilayer silica. For K on graphene it gave a binding 46% (0.46 eV) stronger, and a height just over 7% lower, than those on graphite, against marks of 25% and 7%. It met our marks on 6 bond lengths in graphene's holes (1.2% off on average; 4 are EXAFS fits of N-doped carbon powders) and on adatoms' sites and magnetism (5 of 6 right, but not Co's site).", "known_errors": "The search can miss a lower path or minimum. A second one, with other random starts and twice the effort, moved 5 of 58 random cases' barriers by over 0.1 eV: one down by 0.4 eV (53%), and four up by 8 to 14%. Another learned potential led DFT to a barrier over 0.1 eV lower in 2 of 27 (by 4 to 5%), and to such a deeper minimum in 1 of 28 (by 7% of its binding). Cells about twice as large moved 10 barriers by 0.05 eV on average (1.5% of their mean, but 45% of the smallest), and their binding energies by up to 7%, though the cases that depend most on the k-mesh weren't among them. In 4 cases VASP, on the same structures, differed by up to 0.02 eV in the barrier (at most 8%) and up to 0.13 eV in the binding energy (29% of that one).", "definitions": "A minimum counts if the guest has pulled none of the sheet's atoms from its place and lies within 3.3 Å of the defect's axis, or else only where no other was found. A landing is the lowest such one that an atom dropped from that side relaxed into, which can lie within the sheet, or at which the proposed paths stopped at over 2.2 Å from the middle on that side, if the way from there has the same top. A barrier is the path's top over that landing, so it leaves out the energy to get away again afterwards. The binding energy is the free atom's and the empty sheet's, less that of the deepest minimum that counts, which needn't lie on the path. A height is over the sheet's middle plane, as that lies about the atom. The solid metal is fcc Pd.", "empty_sheet": {"cell": "Mo26Se54", "unstrained_lattice_constant_A": 3.304, "faces_are_alike": true, "widest_straight_channel_radius_to_the_nuclei_A": 1.9, "cell_moment_muB": {"r²SCAN+rVV10": 4.0, "HSE06+rVV10": 4.0, "rev-vdW-DF2": 4.0, "RPBE": 4.0}, "highest_filled_and_lowest_empty_level_from_the_upper_vacuum_eV": {"r²SCAN+rVV10": [-5.33, -4.96], "HSE06+rVV10": [-5.62, -4.79]}, "about": "This is the lowest form that was found from starts near the plain cut. One whose atoms have hopped to other sites could be lower.", "largest_move_as_the_opening_relaxed_A": 0.11}, "free_atom_moment_muB": {"r²SCAN+rVV10": 0.0, "HSE06+rVV10": 0.0, "rev-vdW-DF2": 0.0, "RPBE": 0.0}, "outcome": "In r²SCAN+rVV10 the opening holds the atom 4.1 eV more tightly than the perfect sheet does, so getting away costs more than passing.", "energies": {"barrier_from_above_eV": {"r²SCAN+rVV10": 0.07, "HSE06+rVV10": 0.08, "rev-vdW-DF2": 0.07, "RPBE": 0.06}, "binding_energy_eV": {"r²SCAN+rVV10": 6.58, "HSE06+rVV10": 6.3, "rev-vdW-DF2": 6.0, "RPBE": 4.89}, "top_over_the_free_atom_eV": {"r²SCAN+rVV10": -6.51, "HSE06+rVV10": -6.22, "rev-vdW-DF2": -5.93, "RPBE": -4.83}, "deepest_minimum_over_the_solid_metal_eV": {"r²SCAN+rVV10": -2.15}, "top_over_the_solid_metal_eV": {"r²SCAN+rVV10": -2.07}, "deepest_minimum_over_an_adatom_on_the_perfect_sheet_eV": {"r²SCAN+rVV10": -4.1, "HSE06+rVV10": -4.23, "rev-vdW-DF2": -3.82, "RPBE": -3.51}, "top_over_an_adatom_on_the_perfect_sheet_eV": {"r²SCAN+rVV10": -4.02, "HSE06+rVV10": -4.15, "rev-vdW-DF2": -3.76, "RPBE": -3.44}}, "agreement": {"barrier_from_above": "The 4 functionals span 0.02 eV, and agree on the sign.", "binding_energy": "The 4 functionals span 1.69 eV (26% of r²SCAN+rVV10's value), and agree on the sign.", "top_over_the_free_atom": "The 4 functionals span 1.68 eV (26% of r²SCAN+rVV10's value), and agree on the sign."}, "landing_from_above": {"height_A": 0.2, "nearest_neighbours_A": {"Se": [2.43, 2.43, 2.46, 2.46, 2.67], "Mo": [2.9, 2.9]}, "guest_hirshfeld_moment_muB": 0.0, "guest_bader_charge_e": 0.15, "largest_move_of_a_sheet_atom_A": 0.34, "cell_moment_muB": {"r²SCAN+rVV10": 0.0, "HSE06+rVV10": 0.0, "rev-vdW-DF2": 0.0, "RPBE": 0.0}, "highest_filled_and_lowest_empty_level_from_the_upper_vacuum_eV": {"r²SCAN+rVV10": [-5.17, -4.58], "HSE06+rVV10": [-5.43, -4.41]}}, "top_of_the_path": {"height_A": 0.0, "nearest_neighbours_A": {"Se": [2.44, 2.44, 2.44, 2.44], "Mo": [2.87, 2.87]}, "guest_hirshfeld_moment_muB": 0.0, "guest_bader_charge_e": 0.16, "largest_move_of_a_sheet_atom_A": 0.21, "cell_moment_muB": {"r²SCAN+rVV10": 0.0, "HSE06+rVV10": 0.0, "rev-vdW-DF2": 0.0, "RPBE": 0.0}, "highest_filled_and_lowest_empty_level_from_the_upper_vacuum_eV": {"r²SCAN+rVV10": [-5.14, -4.62], "HSE06+rVV10": [-5.39, -4.48]}, "energy_of_bending_the_sheet_alone_eV": 0.27}, "path": {"about": "From above to below, in r²SCAN+rVV10, without the finer mesh. Energies count from the landing from above, and the images' include the smearing's entropy.", "steps": [{"minimum_eV": 0.0, "height_A": 0.2, "nearest_neighbours_A": {"Se": [2.43, 2.43, 2.46, 2.46, 2.67], "Mo": [2.9, 2.9]}}, {"hop": "climbed", "top_eV": 0.07, "images_height_A": [0.2, 0.11, 0.0, -0.11, -0.2], "images_eV": [0.0, 0.03, 0.07, 0.03, 0.0], "images_cell_moment_muB": [0.0, 0.0, 0.0, 0.0, 0.0]}, {"minimum_eV": 0.0, "height_A": -0.2, "nearest_neighbours_A": {"Se": [2.43, 2.43, 2.46, 2.46, 2.67], "Mo": [2.9, 2.9]}}], "crosses_this_far_from_the_axis_A": 0.6, "higher_paths_tops_eV": [0.5]}, "structures": {"about": "Cartesian positions in Å, from r²SCAN+rVV10, of the guest and of 24 of the sheet's atoms about its way.", "cell": [[14.866, 8.583, 0.0], [-14.866, 8.583, 0.0], [0.0, 0.0, 17.0]], "empty": ["Mo 3.31 0.01 0.00", "Se 4.94 -0.96 1.66", "Se 4.94 -0.96 -1.66", "Se -3.25 1.88 1.64", "Se -3.25 1.88 -1.64", "Se 1.57 -0.91 1.59", "Se 1.57 -0.91 -1.59", "Mo -1.61 2.92 0.00", "Se 0.03 1.91 1.59", "Se 0.03 1.91 -1.59", "Mo 1.69 2.92 0.00", "Se 3.31 1.91 1.66", "Se 3.31 1.91 -1.66", "Se 1.66 4.81 1.67", "Se 1.66 4.81 -1.67", "Mo -1.68 -2.93 0.00", "Se 0.00 -3.82 1.66", "Se 0.00 -3.82 -1.66", "Mo 1.65 -2.88 0.00", "Se 3.30 -3.80 1.66", "Se 3.30 -3.80 -1.66", "Mo -3.33 -0.07 0.00", "Se -1.64 -0.98 1.59", "Se -1.64 -0.98 -1.59"], "landing_from_above": ["Pd 0.51 0.29 0.24", "Mo 3.38 -0.06 0.09", "Se 5.04 -0.98 1.72", "Se 4.97 -0.96 -1.63", "Se -3.32 1.86 1.62", "Se -3.30 1.93 -1.69", "Se 1.80 -1.07 1.79", "Se 1.65 -0.98 -1.52", "Mo -1.71 2.95 0.03", "Se -0.02 2.10 1.79", "Se -0.02 1.92 -1.52", "Mo 1.64 2.95 0.09", "Se 3.32 1.92 1.71", "Se 3.28 1.89 -1.56", "Se 1.67 4.86 1.72", "Se 1.65 4.78 -1.63", "Mo -1.69 -2.89 -0.12", "Se -0.05 -3.81 1.62", "Se 0.03 -3.82 -1.69", "Mo 1.70 -2.95 0.03", "Se 3.35 -3.86 1.69", "Se 3.34 -3.83 -1.66", "Mo -3.35 -0.02 -0.12", "Se -1.56 -0.90 1.43", "Se -1.83 -1.05 -1.86"], "top_of_the_path": ["Pd 0.53 0.31 0.00", "Mo 3.38 -0.06 0.00", "Se 5.00 -0.97 1.67", "Se 5.00 -0.97 -1.67", "Se -3.31 1.90 1.65", "Se -3.31 1.90 -1.65", "Se 1.73 -1.02 1.66", "Se 1.73 -1.02 -1.66", "Mo -1.71 2.94 0.00", "Se -0.02 2.01 1.66", "Se -0.02 2.01 -1.66", "Mo 1.63 2.95 0.00", "Se 3.30 1.90 1.64", "Se 3.30 1.90 -1.64", "Se 1.66 4.82 1.67", "Se 1.66 4.82 -1.67", "Mo -1.69 -2.89 0.00", "Se -0.01 -3.82 1.65", "Se -0.01 -3.82 -1.65", "Mo 1.69 -2.95 0.00", "Se 3.34 -3.84 1.67", "Se 3.34 -3.84 -1.67", "Mo -3.34 -0.02 0.00", "Se -1.70 -0.98 1.66", "Se -1.70 -0.98 -1.66"]}, "run_times": ["relaxation with r²SCAN+rVV10 in our DFT code (3 atoms): 7 s on 8 vCPUs (AMD EPYC).", "starting structures, relaxed by the learned potential PET-MAD-S 1.6 (80 atoms): 45 s on 4 vCPUs (AMD EPYC).", "r²SCAN+rVV10 relaxations in our DFT code, with searches for lower electronic states, 26 runs (80 to 81 atoms): 198 to 2,275 s each on 16 vCPUs (AMD EPYC).", "a search for resting places and paths, by the learned potential PET-MAD-S 1.6 (81 atoms): 213 s on 8 vCPUs (Intel Xeon).", "r²SCAN+rVV10 climbing elastic band in our DFT code, with a search for lower electronic states at its top, 3 runs (81 atoms): 848 to 3,295 s each on 16 vCPUs (AMD EPYC).", "single points in our DFT code, with searches for lower electronic states, by r²SCAN+rVV10, rev-vdW-DF2, RPBE, 4 runs (1 to 81 atoms): 143 to 1,484 s each on 16 vCPUs (AMD EPYC).", "HSE06+rVV10 single point in our DFT code, started from r²SCAN+rVV10's, with searches for lower electronic states, 4 runs (1 to 81 atoms): 25 to 81 s each on one H200.", "single points in our DFT code, with searches for lower electronic states, by r²SCAN+rVV10 (80 atoms): 462 s on 16 vCPUs (AMD EPYC).", "r²SCAN+rVV10 relaxation of the solid metal in our DFT code (1 atoms): 8 s on 8 vCPUs (AMD EPYC)."]}